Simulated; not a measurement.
{"step": "Hf(NH3)I* → HfI* + NH3*", "face": "HfN(100)", "about": "Part of a network of reactions for the thermal atomic layer deposition of HfN on itself. The slab was cut from the crystal at rev-vdW-DF2's lattice (a = 4.529 Å), and is 6.9 Å thick, with its lowest 50% of atoms held and Hf and N outermost. In rev-vdW-DF2 it had the lowest surface energy of 6 endings with the film's own formula, of 6 low-index faces that aren't polar, each in its smallest cell. In rev-vdW-DF2's tests of this slab with Cl, CO and an adatom, a finer k-mesh than the energies' moved an energy of adsorption by up to 0.02 eV (1.1%), a wider cell (where the site was the same) by 0.01 eV (0.6%), and more held layers by 0.07 eV (3.0%), where the percentages are of those energies' mean size. Its low work function can bring the program's warning of density in the vacuum, but 7.5 Å more vacuum moved the energies of NH₃, NH₂ and Br by at most 0.001 eV (0.1% of their binding). Vibrations are taken on a rigid slab, so by the reduced mass the stretch of a bond to one of its N, other than H's, can be a quarter or more too low.", "method": "Plane-wave PAW DFT in our DFT code. rev-vdW-DF2 made the structures and vibrations, from starts that learned potentials proposed, and r²SCAN+rVV10, optB88-vdW and RPBE are single points on those structures. optB88-vdW is close kin to rev-vdW-DF2, so their agreement shows little, and RPBE has no dispersion, so it binds large fragments too weakly. A star marks what is adsorbed. Each fragment is alone in its cell on a clean face, where a film that grows is crowded and rough. Energies are electronic, with no zero-point energy unless they say so. The slab is Hf40N40, with its lowest 40 atoms held, in a cell of 1.03 nm² by 25 Å, with a dipole correction. Its k-mesh is 2×2 shifted for structures and 3×3 for energies, which are extrapolated from a Gaussian smearing of 0.2 eV. Each energy had a search for lower electronic states. rev-vdW-DF2's also tested for a magnet, and the other methods have spin only where it found one. Wavenumbers are with the slab held still, so by the reduced mass the stretch of a bond to one of its atoms is too low, by up to about half where that atom is much the lighter. Reactants and products are each at their lowest found, and apart, from runs that aren't among those timed here. Atoms count as bonded within 1.22 times the sum of their covalent radii plus 0.1 Å, and hollows of different stacking aren't told apart.", "search": "The learned potential PET-MAD began 18 scans and 40 guesses with the bonds half made, and refined the lowest, which it also tried at 24 other places. Another learned potential climbed from 32 copies of the lowest tops. DFT tried 3 of the lowest paths, and a lower one may exist. Moves between sites and conformers are taken to be faster than the step. One calculator jumped between all these structures, which is the likely cause of any warning on its trajectory's energy.", "known_errors": ["Against 15 barriers of small molecules on Ru, Rh, Ir and NiAl, derived from measurements (three are those of functionals that match molecular beams, one of them RPBE), the mean absolute error was 0.41 eV (46% of the mean size) in rev-vdW-DF2, 0.50 (55%) in r²SCAN+rVV10, 0.35 (39%) in optB88-vdW and 0.16 (18%) in RPBE. On average rev-vdW-DF2 put the 7 from the gas 0.56 eV (77%) too low, the 5 splittings on the surface 0.29 eV (31%) too low and the 3 recombinations 0.28 eV (22%) too high. In rev-vdW-DF2, 29 differences between them of over 0.2 eV (0.87 on average) were 58% off, and 86% had the right sign. So rev-vdW-DF2 missed our pass mark (0.2 eV and 25%, with differences under 50% off and 85% right in sign). RPBE met it. Trends between faces are barely tested. No measured case had a halogen, a precursor or a large ligand, or was on Mo or a silicide.", "In all 26 whole reactions that were checked against tabulated enthalpies (of metal halides, carbonyls and RuO₄), all four methods put the way from the gaseous precursor to the film too far uphill, by a mean 1.6 to 1.9 eV a molecule (47% to 57% of the mean size). Their spread doesn't show this error, and how it's shared among the steps is unknown.", "A random 162 steps were searched again on PET-MAD alone, about three times as hard and from another seed. In rev-vdW-DF2 its top was over 0.1 eV lower (about 14% of a typical barrier) in 24, and that much higher in 11. Only 10 of the lower ones were converged saddles that lead to the products, and those were at most 0.5 eV lower.", "As a test of the program alone, VASP made r²SCAN+rVV10 single points on the same structures for 1099 steps of smaller fragments without spin. Its barriers differed from our DFT code's by a mean 0.004 eV (0.6% of their mean size), and by at most 0.03."], "outcome": "The top is a saddle that was converged on DFT's forces, with a negative curvature along its mode. DFT relaxations from its two sides gave the structures before and after it. Those could stop at 0.05 eV/Å, so either may be a shelf and no true minimum. The saddle's mode hardly changes the reacting Hf–N distance, so it's mainly another motion, such as a turn, a slide or an approach to the slab.", "top_above_the_reactants_eV": {"rev-vdW-DF2": 0.65, "r²SCAN+rVV10": 0.84, "optB88-vdW": 0.67, "RPBE": 0.6, "range": "0.24 eV, 35% of their mean size (0.19 eV without RPBE)"}, "reaction_energy_eV": {"rev-vdW-DF2": 0.09, "r²SCAN+rVV10": 0.1, "optB88-vdW": 0.07, "RPBE": 0.27, "range": "0.20 eV, 151% of their mean size (0.03 eV without RPBE)", "signs": "agree"}, "rates": {"about": "By transition-state theory, at kT/h over the highest in free energy of the top and the two sides, with no tunnelling, diffusion or count of equivalent paths. Where two fragments meet, a constant is per site, and is to be multiplied by both coverages. The adsorbate's atoms vibrate harmonically on a rigid slab, with imaginary modes and those under 50 cm⁻¹ raised to that, which understates the entropy of what is loosely bound.", "°C": [200, 300, 400], "forward": {"rev-vdW-DF2_zero_point_change_to_the_top_eV": -0.01, "rev-vdW-DF2_prefactor_over_the_top_at_300_°C_per_s": "7.5e+11", "log10_rate_constant_per_s": {"rev-vdW-DF2": [5.1, 6.3, 7.1], "r²SCAN+rVV10": [3.1, 4.6, 5.7], "optB88-vdW": [4.9, 6.1, 7.0], "RPBE": [5.7, 6.7, 7.5], "range": [2.6, 2.1, 1.8], "range_without_RPBE": [2.0, 1.7, 1.4]}}, "backward": {"rev-vdW-DF2_zero_point_change_to_the_top_eV": -0.02, "rev-vdW-DF2_prefactor_over_the_top_at_300_°C_per_s": "1.8e+12", "log10_rate_constant_per_s": {"rev-vdW-DF2": [6.5, 7.5, 8.2], "r²SCAN+rVV10": [4.6, 6.0, 6.9], "optB88-vdW": [6.0, 7.1, 7.9], "RPBE": [9.0, 9.5, 9.9], "range": [4.4, 3.5, 3.0], "range_without_RPBE": [1.9, 1.5, 1.3]}}}, "in_rev-vdW-DF2": {"apart": {"Hf(NH3)I*": "Hf to 4 Hf and 1 N; I to 1 Hf", "HfI*": "Hf to 4 Hf and 1 N; I to 1 Hf", "NH3*": "N to 1 Hf"}, "along_the_path": {"before": {"eV_against_the_top_on_the_structures_mesh": -0.67, "parting_Hf1–N3_Å": 2.37, "bonded": "Hf to 4 Hf and 1 N; I to 1 Hf"}, "top": {"eV_against_the_top_on_the_structures_mesh": 0.0, "parting_Hf1–N3_Å": 2.4, "bonded": "Hf to 4 Hf and 1 N"}, "after": {"eV_against_the_top_on_the_structures_mesh": -0.2, "parting_Hf1–N3_Å": 3.2, "bonded": "Hf to 4 Hf and 1 N; N to 1 Hf"}}, "at_the_top": {"bonds_to_the_slab_Å": {"Hf1–N(s)": [2.14], "Hf1–Hf(s)": [3.11, 3.12, 3.12, 3.16]}, "own_bonds_Å": {"Hf1–I2": 2.77, "Hf1–N3": 2.4, "N3–H4": 1.04, "N3–H5": 1.03, "N3–H6": 1.03}, "bader_charge_e": 0.21, "bader_charges_e": {"Hf1": 0.9, "I2": -0.66, "N3": -1.15, "H4": 0.36, "H5": 0.38, "H6": 0.38}, "work_function_eV": {"clean": 2.87, "with_it": 3.56}, "d_band_centre_of_the_bonded_atoms_when_clean_eV": 1.44, "largest_move_of_a_slab_atom_Å": 0.11, "wavenumbers_cm-1": "20i 13 36 61 63 86 106 164 180 250 496 573 1232 1552 1558 3167 3268 3332", "structure_Å": "Hf1 0.00 0.00 2.07; I2 0.79 -0.45 4.68; N3 -2.04 1.03 2.81; H4 -2.87 1.42 2.33; H5 -1.67 1.79 3.40; H6 -2.40 0.30 3.45; Hf(s) 1.03 2.06 -0.03; Hf(s) 2.04 -1.02 -0.06; Hf(s) -2.04 1.03 -0.11; Hf(s) -1.04 -2.05 -0.03; N(s) -0.01 0.01 -0.08"}}, "run_times": ["a search for a fragment's poses with the learned potential PET-MAD (86 atoms): 637 s on 16 vCPUs (Intel Xeon).", "a search for a step's saddles with the learned potential PET-MAD (86 atoms): 1,166 s on 16 vCPUs (AMD EPYC).", "rev-vdW-DF2 search for a saddle and its ends in our DFT code, with the learned potential PET-MAD choosing the steps, 2 runs (86 atoms): 1,144 to 3,177 s each on 16 vCPUs (AMD EPYC, Intel Xeon).", "rev-vdW-DF2 relaxation of a slab in our DFT code (80 atoms): 41 s on 16 vCPUs (AMD EPYC).", "rev-vdW-DF2 single point on a slab in our DFT code, with a search for lower electronic states, 3 runs (80 to 86 atoms): 50 to 1,831 s each on 16 vCPUs (AMD EPYC, Intel Xeon).", "r²SCAN+rVV10 single point on a slab in our DFT code, with a search for lower electronic states, 2 runs (80 to 86 atoms): 177 to 185 s each on 16 vCPUs (AMD EPYC).", "optB88-vdW single point on a slab in our DFT code, with a search for lower electronic states, 2 runs (80 to 86 atoms): 68 to 146 s each on 16 vCPUs (AMD EPYC, Intel Xeon).", "RPBE single point on a slab in our DFT code, with a search for lower electronic states, 2 runs (80 to 86 atoms): 60 to 78 s each on 16 vCPUs (AMD EPYC).", "searches for saddles and their ends with a learned potential, and not DFT (86 atoms): 27 s on one shared H100.", "rev-vdW-DF2 force constants of an adsorbate by finite differences in our DFT code (86 atoms): 1,445 s on 16 vCPUs (AMD EPYC)."]}